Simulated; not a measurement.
{"formula": "BaAg2In3", "space_group": "Cmcm", "property": "plasma frequency and Fermi velocity", "method": {"name": "r²SCAN", "program": "The DFT code and BoltzTraP2 26.3.1", "known_error": "In our tests on 28 metals, its plasma frequencies missed the measured ones by 13% in the median and were mostly too high, most of all in the magnets Fe and FeSn, at 1.7 and 2.6 times the measured."}, "notes": ["BoltzTraP2 interpolated the bands from 2057 irreducible k-points. The sums over the Fermi surface are at 300 K, without spin–orbit coupling. The plasma frequency is Drude's, unscreened. All electrons are taken to have one mean free path λ, which isn't calculated. Correlations that make electrons heavier are left out."], "structure": {"cell": {"a": 11.668, "b": 9.395, "c": 5.732}, "sites": [["Ba", "4c", 0, 0.1709, 0.25], ["Ag", "8e", 0.2829, 0, 0], ["In", "4c", 0, 0.5659, 0.25], ["In", "8g", 0.1884, 0.7734, 0.25]], "relaxed_in": "r²SCAN", "starting_structure": "a calculated one from the Alexandria database"}, "values": {"plasma_frequency_eV": 2.66, "rms_fermi_velocity_1e5_m_per_s": 5.19, "resistivity_times_mean_free_path_1e-16_ohm_m2": 38.9, "lowest_plasma_frequency_eV": 1.83, "highest_plasma_frequency_eV": 3.02, "resistivity_times_mean_free_path_along_best_axis_1e-16_ohm_m2": 31.4, "resistivity_times_mean_free_path_along_worst_axis_1e-16_ohm_m2": 72.8}, "ground_state": {"method": "r²SCAN", "program": "dft", "energy_above_hull_meV_per_atom": 40, "magnetic_order": "none"}, "notes_on_the_results": {"notes": ["The plasma frequency is 3.02 eV along c, 2.97 along b and 1.83 along a, with a root mean square of 2.66. On their own k-mesh, these sums have 0.26 states per eV and atom at the Fermi level.", "The resistivity times λ is 31.4 × 10⁻¹⁶ Ω m² along b, 31.7 along c and 72.8 along a, with a harmonic mean of 38.9."]}, "run_times": {"this_property": ["r²SCAN single point with band energies, 10 runs (12 atoms, 180 k-points): from 11 s (bands at 48 k-points) to 47 s (bands at 1,029 k-points) on 16 vCPUs, summing to 5.2 min.", "BoltzTraP2, band interpolation and Boltzmann transport, 5 runs (12 atoms, 5 bands): from 2 s (48 irreducible k-points) to 23 s (2,057 irreducible k-points) on 4 vCPUs (AMD EPYC), summing to 39 s.", "Together these used 86 vCPU-minutes."]}}